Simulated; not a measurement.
{"formula": "BaCaBiAmO6", "space_group": "P-1", "property": "magnetic ground state among collinear orders", "method": {"name": "r²SCAN", "program": "dft", "known_error": "On compounds of Ce, Yb and the actinides in our tests, it told rightly whether a magnet has a net moment or is an antiferromagnet in 29 of 41, and gave moments to 30 of 43 that have no magnetic order."}, "notes": ["The moments are spins alone, and a site's is that within a sphere whose radius is about 0.4 of its atom's shortest bond.", "A label such as Am1 counts that element's sites, in the structure's order.", "The values with spin–orbit coupling rest on a further run, with no atom moved and the spins started along c. All the others leave it out.", "Nearly all the compounds of Am from which the hull is built are copies of like elements' compounds, so a missing competing phase is likelier than usual.", "A partly filled 5f shell has several states in r²SCAN, and a calculation can end in one that is up to 0.1 eV per atom above the lowest, with another gap and another ranking of the magnetic orders. In our tests against measurement, r²SCAN bound trivalent americium too weakly, by about 0.8 eV for each Am atom, and tetravalent by 0.4. So it can make americium divalent where it really isn't.", "The moments on americium are the spins alone, without the orbital moment. In trivalent americium, the usual kind, the orbital moment cancels the spin, so americium may really have no moment.", "The fillings of the 5f orbitals in these states weren't compared, so some of the difference between them may not be a coupling of the spins.", "r²SCAN puts the filled 5f levels of americium too high and the empty ones too low, so the real gap may be much wider than r²SCAN's, as it was by 1.5 to 2 eV in our tests of three dioxides.", "With spin–orbit coupling a gap in r²SCAN is usually too narrow, so it needn't be nearer the real one than the gap without."], "caution": "Some of these results are doubtful; see the notes after them.", "structure": {"cell": {"a": 6.014, "b": 6.063, "c": 8.666, "alpha": 89.98, "beta": 90.28, "gamma": 90.39}, "sites": [["Ba", "2i", 0.008, 0.5301, 0.7501], ["Ca", "2i", 0.5066, 0.0286, 0.751], ["Bi", "1a", 0, 0, 0], ["Bi", "1h", 0.5, 0.5, 0.5], ["Am", "1b", 0, 0, 0.5], ["Am", "1e", 0.5, 0.5, 0], ["O", "2i", 0.1047, -0.0088, 0.2598], ["O", "2i", 0.2024, 0.3175, 0.9853], ["O", "2i", 0.1815, 0.2963, 0.5223], ["O", "2i", 0.3223, 0.8007, 0.9365], ["O", "2i", 0.2984, 0.8201, 0.5644], ["O", "2i", 0.4428, 0.58, 0.2403]], "relaxed_in": "r²SCAN", "starting_structure": "a guess, made by putting other elements into another crystal's structure, with its cell estimated from like compounds, by learned potentials and a fit to DFT's volumes"}, "values": {"magnetic_order": "antiferromagnetic", "kind_of_order_is_decided_in_this_method": true, "net_moment_μB_per_formula_unit": 0.0, "site_moments_μB": {"Am1": [4.11, -4.11], "Am2": [4.11, -4.11], "O1": [0.08, -0.08], "O2": [0.08, -0.08], "O3": [0.08, -0.08], "O4": [0.08, -0.08], "O5": [0.07, -0.07], "O6": [0.07, -0.07]}, "with_spin_orbit": {"sizes_of_spin_moments_μB": {"Am": 3.88}}, "without_it_on_the_same_k_points": {"sizes_of_spin_moments_μB": {"Am": 4.11}}, "list_of_orders": [{"order": "the ground state's order (spins opposed in all of the Am1–Am1 pairs at 6.01 Å, all of the Am2–Am2 pairs at 6.01 Å, all of the Am1–Am2 pairs at 6.07 Å, none of the Am1–Am1 pairs at 6.07 Å, half of the Am1–Am2 pairs at 6.09 Å and none at 6.11 Å)", "energy_meV_per_magnetic_atom": -34}, {"order": "spins opposed in all of the Am1–Am1 pairs at 6.01 Å, all of the Am2–Am2 pairs at 6.01 Å, none of the Am1–Am2 pairs at 6.07 Å, none of the Am1–Am1 pairs at 6.07 Å, half of the Am1–Am2 pairs at 6.09 Å and all at 6.11 Å", "energy_meV_per_magnetic_atom": -33}, {"order": "spins opposed in none of the Am1–Am1 pairs at 6.01 Å, none of the Am2–Am2 pairs at 6.01 Å, none of the Am1–Am2 pairs at 6.07 Å, all of the Am1–Am1 pairs at 6.07 Å, all of the Am1–Am2 pairs at 6.09 Å and none at 6.11 Å", "energy_meV_per_magnetic_atom": -32}, {"order": "parallel spins", "energy_meV_per_magnetic_atom": 0}]}, "ground_state": {"method": "r²SCAN", "program": "dft", "energy_above_hull_meV_per_atom": 62}, "notes_on_the_results": {"notes": ["By their coarse meshes of k-points, the list's energies can be several meV off.", "Spins are opposed in all of the Am1–Am1 pairs at 6.01 Å and in all of the Am2–Am2 pairs at 6.01 Å. The spins form alternating (101) layers, 4.9 Å apart. With its spins parallel, the net moment is 4.00 μB per formula unit, which counts the spin outside the spheres too.", "This is the lowest state found from 14 collinear starts. The list's distances and energies, per Am, are from rougher runs with fewer k-points, on the structure relaxed from parallel spins. With the two compared states relaxed and with the full k-points, this state lies 38 meV per Am below parallel spins. The list leaves out further states, from −32 up.", "The ground state's band edges weren't searched for again with spin–orbit coupling, so its gap with that may be too wide."]}}